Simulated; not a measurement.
{"material": "amorphous SiO₂/largely crystalline HfO₂ with an oxide layer of 75% Al and 25% P", "family": "dipole layers between amorphous silica and largely crystalline hafnia", "design": {"dopant": "Al", "codopant": "P", "share": 25}, "added_cations_1e14_per_cm2": {"Al": 5.44, "P": 1.81}, "method": "Learned potentials made this structure. NEP89 quenched the two films, and PET-MAD relaxed them, and then, with every mass set to 25 u, melted the middle of the stack at 5000 K, held it at 3200 K for 4.5 ps, cooled it to 1400 K in 9 ps and then to 100 K, and relaxed it. r²SCAN at 500 eV (PAW, Γ point, dipole correction) then relaxed it for up to 12 steps, towards 0.12 eV/Å. Atoms tagged 0 stayed where the potentials put them, and those tagged 2 moved as one body. The undoped stacks' and crystalline oxides' values were calculated beforehand in the DFT code, with the same PAW files. A threshold shift is the vacuum step of a blank, which is the same stack with a layer of HfO₂, less this stack's. In trials with P alone, no chain of bonds joined the silica to the hafnia in 3 of 16 cells. The shift of such a cell is that of two separate faces with the oxide between them, and not of a bonded gate stack.", "check_against_measurements": "This method missed its check: for six elements, differences between mean shifts were 0.32 V off, where 0.25 was allowed and predicting no change gives 0.44. That supports a large change's direction, and not its size. The other quantities are unchecked. Measured with Al alone, in other stacks: +40 mV for each 10¹⁴/cm² (Suarez-Segovia et al., IEEE Electron Device Letters), and +0.12 V for 0.56 nm of its oxide (Zheng et al., IEEE Transactions on Electron Devices, 2022). No measured shift was compared for P.", "limits": "There is no silicon channel, gate metal or fixed charge, and the layer was put at the interface by hand. The potentials have no explicit long-range electrostatics. PET-MAD's energies favour large dipoles more than r²SCAN's do, so it probably exaggerates differences between layers. The slab's free faces can set its gap. The melt's height is fixed by an assumed volume for each oxide, which the added thickness mostly repeats.", "note": "This is one small glass. Its step scatters from glass to glass by 0.6 to 1.2 V, depending on the layer, so only the mean of many is a prediction. A state's shares are as the DFT code divides it among the atoms, and another division would give other shares.", "zero_of_the_shifts": "The blank only adds HfO₂ to HfO₂, which should shift nothing, yet its vacuum step lies 0.26 ± 0.05 V from that of the stack with no layer, for an unknown cause. So the zero of these shifts is unsure by about that much, and those from the blank were mostly more negative than the measured ones.", "threshold_shift_of_all_cells_V": {"mean": 0.041, "standard_error": 0.094, "cells": 127, "mean_from_the_stack_with_no_layer": 0.302}, "r2SCAN": {"vacuum_step_hafnia_less_silica_eV": -2.178, "slab_gap_eV": 2.903, "highest_filled_state_shares": {"O": 0.93, "Si": 0.07, "Hf": 0.0, "P": 0.0, "Al": 0.0}, "lowest_empty_state_shares": {"O": 0.39, "Si": 0.0, "Hf": 0.61, "P": 0.0, "Al": 0.0}, "threshold_shift_V": 0.356, "largest_force_left_eV_per_angstrom": 0.106, "dopants": {"Al": {"effective_coordination_number": 4.35, "oxygen_bond_angstrom": 1.815, "share_of_its_oxygens_on_Si": 0.08, "share_of_its_oxygens_on_Hf": 0.88}, "P": {"effective_coordination_number": 3.96, "oxygen_bond_angstrom": 1.54, "share_of_its_oxygens_on_Si": 0.0, "share_of_its_oxygens_on_Hf": 0.88}}, "Si_O_Si_bridges": 44, "oxygens_on_one_Si": 7, "O_O_bonds": 0}, "structure_from_the_learned_potentials": {"cell_angstrom": [10.5, 10.5, 29.0], "elements": "O O Si O O O O O O Si Si Si Si O O Si O Si O O O Si Si O O Si O O Si O O O O Si O Si Si O O Si O O O O O O O O Si O O O Si O O O O Si Si Si Si O Si Si O O O O O Si O O Hf O O Hf O Hf Hf O O O Hf Hf O O Hf O Hf O Hf O O O Hf O Hf O O O O O Hf O O O O O O O O O O O O O O O O Hf O O Hf Hf O O O Hf O O Hf Hf O O O Hf O O Hf Hf O Hf Hf Hf O O O P O Al O O O O Al O O Al O Al Al Al O P O O", "tags": "1100100101001000111011101110101010011110011010010110010101100001001110102121212121212111222222121111122122221112111121111112112222112222122121221111111111111111111111", "positions_angstrom": [[0.74, 1.992, 13.443], [4.271, 8.813, 9.909], [0.344, 5.976, 6.327], [9.718, 9.804, 5.515], [4.432, 1.812, 10.2], [4.152, 6.838, 8.014], [7.251, 0.693, 5.4], [9.023, 4.414, 10.967], [0.529, 8.757, 7.634], [6.733, 10.18, 11.589], [0.458, 9.596, 9.006], [3.5, 6.407, 6.587], [5.404, 5.941, 12.508], [6.832, 5.11, 6.877], [0.654, 3.058, 8.058], [5.507, 4.121, 6.745], [6.82, 10.413, 9.933], [9.319, 8.575, 11.275], [7.732, 5.715, 9.204], [6.113, 8.684, 8.019], [1.28, 2.358, 10.706], [5.492, 2.674, 9.543], [8.068, 5.709, 10.81], [4.323, 5.068, 6.13], [0.195, 8.719, 12.149], [1.653, 9.224, 11.625], [4.316, 4.757, 12.696], [5.189, 3.599, 8.253], [0.415, 2.081, 9.359], [5.562, 2.706, 5.873], [5.47, 6.848, 13.829], [8.28, 10.356, 7.603], [6.698, 0.917, 12.669], [6.818, 10.139, 8.286], [4.544, 0.043, 5.483], [1.765, 1.809, 12.187], [3.679, 3.636, 13.678], [5.454, 9.318, 12.068], [9.586, 9.201, 9.799], [5.759, 1.071, 6.037], [3.595, 9.379, 7.634], [4.825, 6.817, 11.285], [6.948, 2.936, 10.193], [9.48, 6.137, 7.256], [3.144, 2.484, 12.686], [8.721, 3.647, 7.607], [3.735, 7.748, 5.625], [1.63, 9.127, 10.005], [0.486, 8.895, 6.0], [9.358, 2.08, 9.793], [8.904, 7.024, 11.186], [1.92, 6.02, 6.804], [4.563, 8.34, 8.438], [8.706, 2.275, 12.295], [1.916, 9.595, 5.555], [6.846, 5.476, 11.87], [0.292, 7.362, 5.43], [4.358, 8.335, 11.422], [7.937, 1.57, 13.535], [8.717, 0.44, 6.131], [3.476, 9.358, 6.005], [0.119, 4.393, 5.848], [10.071, 3.192, 6.842], [8.466, 2.903, 10.839], [9.642, 1.796, 6.13], [0.574, 0.648, 8.63], [2.912, 8.364, 12.161], [1.954, 0.225, 12.056], [4.802, 3.313, 14.766], [8.234, 5.179, 7.744], [8.1, 9.375, 11.942], [5.866, 0.78, 7.633], [6.686, 5.804, 22.074], [2.279, 7.486, 17.073], [4.937, 6.918, 21.783], [4.82, 4.32, 19.468], [6.684, 4.431, 23.546], [8.379, 3.96, 16.123], [1.438, 3.14, 23.174], [4.722, 6.018, 18.3], [3.188, 4.432, 23.545], [3.297, 8.24, 19.426], [8.437, 8.391, 23.17], [3.315, 1.719, 17.996], [1.44, 9.646, 21.587], [10.022, 2.947, 19.706], [8.285, 3.977, 19.545], [7.784, 2.7, 14.718], [3.186, 5.804, 22.071], [3.186, 9.681, 23.546], [10.187, 0.558, 22.07], [10.187, 4.434, 23.547], [3.187, 1.99, 23.6], [6.687, 7.24, 23.599], [1.55, 9.466, 19.48], [1.438, 4.395, 21.59], [1.713, 5.5, 15.922], [10.246, 5.489, 19.925], [1.02, 9.248, 15.708], [8.692, 5.661, 15.064], [0.071, 3.938, 16.059], [8.435, 4.396, 21.591], [8.437, 3.14, 23.173], [6.372, 8.347, 19.249], [10.187, 1.992, 23.598], [3.186, 7.24, 23.596], [4.937, 1.669, 21.783], [10.187, 7.243, 23.598], [8.717, 0.377, 14.329], [8.625, 5.098, 17.939], [8.473, 7.491, 18.507], [8.435, 9.645, 21.586], [1.349, 2.232, 18.341], [5.978, 7.643, 16.509], [6.897, 0.283, 19.906], [0.355, 8.013, 19.099], [8.436, 6.92, 21.782], [3.055, 5.552, 20.048], [6.725, 5.478, 19.903], [6.697, 6.578, 17.944], [2.747, 1.72, 16.106], [6.436, 2.975, 19.544], [9.474, 9.981, 15.855], [6.686, 0.555, 22.073], [5.184, 0.682, 18.123], [3.16, 0.334, 19.914], [10.186, 9.684, 23.539], [1.438, 8.391, 23.17], [4.936, 9.642, 21.589], [1.438, 1.672, 21.783], [8.336, 9.283, 19.332], [1.408, 3.956, 19.538], [4.938, 4.393, 21.588], [6.688, 1.99, 23.599], [6.687, 9.682, 23.545], [4.937, 8.388, 23.172], [8.355, 10.063, 17.528], [8.436, 1.671, 21.782], [3.186, 0.555, 22.074], [1.076, 2.326, 15.348], [1.436, 6.92, 21.781], [4.881, 9.6, 19.475], [10.186, 5.806, 22.074], [4.938, 3.139, 23.172], [10.336, 1.169, 16.591], [1.853, 5.209, 17.95], [4.435, 3.396, 17.583], [9.757, 6.729, 15.304], [6.544, 4.78, 16.614], [4.75, 7.323, 15.334], [9.116, 8.086, 15.152], [3.816, 5.793, 15.776], [2.292, 4.038, 14.593], [2.495, 9.923, 17.567], [9.946, 6.539, 18.511], [10.376, 6.575, 16.746], [0.545, 6.467, 14.504], [4.891, 4.34, 16.151], [3.544, 8.751, 15.446], [3.055, 6.62, 18.588], [6.728, 1.51, 18.598], [10.113, 1.658, 18.391], [8.265, 2.324, 17.949], [2.342, 8.896, 16.381], [10.2, 0.177, 19.576], [3.255, 3.025, 19.725]]}, "structure_after_r2SCAN": {"cell_angstrom": [10.5, 10.5, 29.0], "elements": "O O Si O O O O O O Si Si Si Si O O Si O Si O O O Si Si O O Si O O Si O O O O Si O Si Si O O Si O O O O O O O O Si O O O Si O O O O Si Si Si Si O Si Si O O O O O Si O O Hf O O Hf O Hf Hf O O O Hf Hf O O Hf O Hf O Hf O O O Hf O Hf O O O O O Hf O O O O O O O O O O O O O O O O Hf O O Hf Hf O O O Hf O O Hf Hf O O O Hf O O Hf Hf O Hf Hf Hf O O O P O Al O O O O Al O O Al O Al Al Al O P O O", "tags": "1100100101001000111011101110101010011110011010010110010101100001001110102121212121212111222222121111122122221112111121111112112222112222122121221111111111111111111111", "positions_angstrom": [[0.895, 1.853, 13.306], [4.26, 8.851, 9.897], [0.344, 5.976, 6.327], [9.718, 9.804, 5.515], [4.477, 1.743, 10.152], [4.152, 6.838, 8.014], [7.251, 0.693, 5.4], [9.123, 4.372, 10.825], [0.529, 8.757, 7.634], [6.736, 10.105, 11.554], [0.458, 9.596, 9.006], [3.5, 6.407, 6.587], [5.513, 5.872, 12.3], [6.832, 5.11, 6.877], [0.654, 3.058, 8.058], [5.507, 4.121, 6.745], [6.835, 10.383, 9.925], [9.357, 8.546, 11.264], [7.754, 5.756, 9.182], [6.113, 8.684, 8.019], [1.353, 2.322, 10.642], [5.509, 2.635, 9.501], [8.188, 5.682, 10.745], [4.323, 5.068, 6.13], [0.229, 8.747, 12.143], [1.711, 9.123, 11.565], [4.387, 4.711, 12.422], [5.189, 3.599, 8.253], [0.435, 2.074, 9.335], [5.562, 2.706, 5.873], [5.633, 6.763, 13.617], [8.28, 10.356, 7.603], [6.734, 0.863, 12.6], [6.818, 10.139, 8.286], [4.544, 0.043, 5.483], [1.919, 1.695, 12.041], [3.88, 3.543, 13.422], [5.45, 9.27, 12.068], [9.591, 9.22, 9.809], [5.759, 1.071, 6.037], [3.595, 9.379, 7.634], [4.968, 6.807, 11.11], [6.976, 2.913, 10.124], [9.48, 6.137, 7.256], [3.307, 2.355, 12.52], [8.721, 3.647, 7.607], [3.735, 7.748, 5.625], [1.621, 9.019, 9.956], [0.486, 8.895, 6.0], [9.38, 2.022, 9.757], [9.046, 6.967, 11.17], [1.92, 6.02, 6.804], [4.563, 8.34, 8.438], [8.729, 2.298, 12.227], [1.916, 9.595, 5.555], [6.962, 5.375, 11.763], [0.292, 7.362, 5.43], [4.396, 8.28, 11.369], [7.992, 1.501, 13.414], [8.717, 0.44, 6.131], [3.476, 9.358, 6.005], [0.119, 4.393, 5.848], [10.071, 3.192, 6.842], [8.49, 2.886, 10.755], [9.642, 1.796, 6.13], [0.574, 0.648, 8.63], [2.937, 8.198, 12.09], [2.135, 0.118, 11.92], [5.079, 3.276, 14.435], [8.234, 5.179, 7.744], [8.074, 9.253, 11.915], [5.866, 0.78, 7.633], [6.961, 5.638, 21.71], [2.508, 7.392, 16.717], [5.212, 6.752, 21.419], [5.09, 4.17, 19.106], [6.959, 4.265, 23.182], [8.659, 3.91, 15.807], [1.713, 2.974, 22.81], [4.979, 5.888, 17.985], [3.462, 4.266, 23.181], [3.578, 8.102, 19.046], [8.712, 8.225, 22.806], [3.609, 1.581, 17.625], [1.714, 9.48, 21.223], [10.327, 2.803, 19.379], [8.561, 3.812, 19.194], [7.853, 2.56, 14.641], [3.46, 5.638, 21.708], [3.461, 9.515, 23.182], [10.462, 0.392, 21.706], [10.462, 4.268, 23.183], [3.462, 1.824, 23.237], [6.962, 7.074, 23.235], [1.815, 9.315, 19.124], [1.713, 4.229, 21.226], [1.938, 5.435, 15.588], [10.507, 5.353, 19.576], [1.236, 9.143, 15.36], [8.941, 5.549, 14.663], [0.295, 3.842, 15.772], [8.71, 4.23, 21.227], [8.712, 2.974, 22.81], [6.662, 8.196, 19.002], [10.462, 1.826, 23.234], [3.461, 7.074, 23.233], [5.212, 1.503, 21.42], [10.462, 7.077, 23.234], [8.852, 0.296, 14.098], [8.924, 4.968, 17.616], [8.748, 7.364, 18.157], [8.71, 9.479, 21.222], [1.621, 2.17, 17.89], [6.158, 7.623, 16.289], [7.158, 0.146, 19.556], [0.648, 7.85, 18.742], [8.711, 6.754, 21.418], [3.307, 5.407, 19.686], [7.002, 5.32, 19.547], [6.943, 6.481, 17.636], [3.076, 1.556, 15.745], [6.697, 2.821, 19.158], [9.674, 9.859, 15.533], [6.961, 0.389, 21.71], [5.467, 0.533, 17.754], [3.44, 0.183, 19.556], [10.461, 9.518, 23.176], [1.713, 8.225, 22.806], [5.211, 9.476, 21.225], [1.713, 1.506, 21.419], [8.598, 9.138, 19.003], [1.682, 3.837, 19.174], [5.213, 4.227, 21.224], [6.962, 1.824, 23.236], [6.962, 9.516, 23.181], [5.212, 8.222, 22.808], [8.569, 9.937, 17.208], [8.711, 1.505, 21.418], [3.461, 0.389, 21.71], [1.348, 2.208, 15.158], [1.711, 6.754, 21.418], [5.156, 9.452, 19.102], [10.461, 5.64, 21.71], [5.213, 2.973, 22.808], [10.592, 0.992, 16.297], [2.071, 5.137, 17.609], [4.716, 3.274, 17.223], [9.993, 6.632, 14.914], [6.808, 4.753, 16.313], [4.949, 7.272, 15.101], [9.331, 7.978, 14.768], [4.047, 5.711, 15.51], [2.528, 3.918, 14.38], [2.716, 9.821, 17.226], [10.212, 6.394, 18.149], [10.591, 6.489, 16.367], [0.788, 6.37, 14.129], [5.168, 4.279, 15.83], [3.766, 8.688, 15.115], [3.307, 6.492, 18.232], [7.018, 1.348, 18.223], [10.399, 1.527, 18.061], [8.572, 2.18, 17.657], [2.554, 8.806, 16.033], [10.485, 0.041, 19.229], [3.515, 2.883, 19.364]]}, "run_times": ["melt and quench of 2 cells with the learned potential PET-MAD, 64 runs (166 atoms): 2,057 to 5,194 s each on 4 vCPUs (AMD EPYC, Intel Xeon).", "r²SCAN relaxation, 127 runs (166 atoms): 99 to 726 s each on 16 vCPUs (AMD EPYC, Intel Xeon).", "HSE06 single point, 4 runs (166 atoms): 439 to 823 s each on 16 vCPUs (AMD EPYC, Intel Xeon)."]}